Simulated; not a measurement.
{"formula": "Ca4PrO(BO3)3", "space_group": "Cm", "property": "band gap", "method": {"name": "HSE06, without phonons or spin–orbit coupling", "program": "our DFT code"}, "notes": ["Real 4f levels can lie within the gap, and absorb light below it.", "The remaining notes are on the crystal's structure and ground state.", "Pr is calculated as trivalent, with its 4f electrons held in the core, so their moment and levels are left out. Its PAW file is pslibrary's, regenerated with an added f projector that was set by agreement with VASP.", "Pr's filled 4f level can really lie above the anions' bands, and narrow the gap greatly. Pr₂O₃'s measured optical gap is 3.9 eV (quoted by Boust et al., arXiv:2110.00400), while in our test HSE06 gave 5.3 with Pr's 4f shell frozen."], "values": {"band_gap_eV": 6.08, "gap_type": "direct", "valence_top_at": "Γ", "conduction_bottom_at": "Γ", "least_direct_gap_eV": 6.08}, "structure": {"cell": {"a": 8.139, "b": 16.001, "c": 3.617, "beta": 101.4}, "sites": [["Ca", "4b", 0, 0.1139, 0], ["Ca", "4b", 0.1275, 0.3184, 0.336], ["Pr", "2a", 0.3548, 0, 0.6662], ["B", "2a", 0.7399, 0, 0.3753], ["B", "4b", 0.3122, 0.1953, 0.7572], ["O", "2a", 0.1744, 0, 0.0841], ["O", "2a", 0.5671, 0, 0.277], ["O", "4b", 0.1587, 0.8308, 0.5583], ["O", "4b", 0.325, 0.4251, 0.4242], ["O", "4b", 0.3237, 0.27, 0.9473], ["O", "4b", 0.4537, 0.1467, 0.7606]], "relaxed_in": "r²SCAN", "starting_structure": "a measured one from the Crystallography Open Database"}, "ground_state": {"method": "r²SCAN", "program": "our DFT code", "energy_above_hull_meV_per_atom": 0, "band_gap_eV": 4.99, "magnetic_order_without_4f_moments": "none"}, "notes_on_the_results": {"on_the_method": {"known_error": "In our tests on 19 crystals other than halides to which it gave over 6 eV, HSE06 missed the measured gap, mostly an edge of absorption, by 0.65 eV on average, and was usually too narrow."}}, "run_times": {"this_property": ["Our DFT code, HSE06 single point with band energies (18 atoms, 24 k-points, bands at 4 k-points): 77 s on 16 vCPUs (AMD EPYC)."]}}